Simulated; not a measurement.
{"formula": "Ba2MnPt3Sn4", "space_group": "P-4m2", "property": "electric field gradients and quadrupole couplings", "method": {"name": "r²SCAN", "program": "dft", "known_error": "These runs use the DFT code's usual PAW data, as the ground state did."}, "notes": ["The gradients are for atoms at rest. Vzz is the tensor's principal value of largest size. A coupling is the size of eQVzz/h, for the isotope's tabulated quadrupole moment Q (Stone, IAEA, INDC(NDS)-0833, 2021). A site's number counts its element's sites in the structure's order.", "Spin–orbit coupling is left out, which can move the gradients at and beside Pt and Sn. In our tests it moved some heavy elements' by next to nothing, and Bi's in Bi₂Se₃ by over half.", "The gradients are those of the magnetic state, whose order, uneven filling of the orbitals or slight distortion can give a site a gradient or an asymmetry that the structure's symmetry forbids. Where it makes a site's atoms differ, the largest is given. An NQR line leaves out the hyperfine field of that order, which would split it.", "The remaining notes are on the crystal's structure and ground state.", "r²SCAN can give a metal moments that are too large, or that the real one lacks, and can choose the wrong order."], "caution": "Some of these results are doubtful; see the notes after them.", "structure": {"cell": {"a": 4.726, "c": 11.013}, "sites": [["Ba", "2g", 0, 0.5, 0.2487], ["Mn", "1a", 0, 0, 0], ["Pt", "1b", 0.5, 0.5, 0], ["Pt", "2g", 0, 0.5, 0.6215], ["Sn", "1c", 0.5, 0.5, 0.5], ["Sn", "1d", 0, 0, 0.5], ["Sn", "2g", 0, 0.5, 0.8713]], "relaxed_in": "r²SCAN", "starting_structure": "a calculated one from the Alexandria database"}, "values": {"sites": {"Ba": {"Vzz_1e21_V_per_m2": 3.67, "asymmetry": 0.42, "isotope": "137Ba", "quadrupole_coupling_size_MHz": 21.0, "highest_NQR_line_MHz": 10.8}, "Mn": {"Vzz_1e21_V_per_m2": 0.67, "asymmetry": 0.0, "isotope": "55Mn", "quadrupole_coupling_size_MHz": 5.34, "highest_NQR_line_MHz": 1.6}, "Pt1": {"Vzz_1e21_V_per_m2": 7.44, "asymmetry": 0.0, "Vzz_axis": "along c"}, "Pt2": {"Vzz_1e21_V_per_m2": -4.08, "asymmetry": 0.48, "Vzz_axis": "along c (towards a neighbouring Sn)"}, "Sn1": {"Vzz_1e21_V_per_m2": -9.42, "asymmetry": 0.0}, "Sn2": {"Vzz_1e21_V_per_m2": -11.6, "asymmetry": 0.0}, "Sn3": {"Vzz_1e21_V_per_m2": -10.2, "asymmetry": 0.2}}}, "ground_state": {"method": "r²SCAN", "program": "dft", "energy_above_hull_meV_per_atom": 58, "magnetic_order": "ferromagnetic", "kind_of_order_is_decided_in_this_method": false}, "notes_on_the_results": {"notes": ["At Pt2, a coarser mesh of k-points changes the gradient by 5%.", "By Löwdin's projections in the DFT code, Pt1's d orbitals hold 9.12 electrons, and dxy + dx²−y² − (dxz + dyz)/2 − dz² is −0.03, with z along the axis of Vzz; Pt2's d orbitals hold 9.08 electrons, and dxy + dx²−y² − (dxz + dyz)/2 − dz² is −0.08, with z along the axis of Vzz. These counts move charge from anions to cations, so they compare only between sites with like neighbours, and to about 0.03 electron. A positive imbalance makes Vzz more positive, but uneven p orbitals, which aren't counted, often outweigh it.", "The gradient at Pt1 and Pt2 is what is left of large parts that cancel.", "At Ba, Mn, Sn1, Sn2 and Sn3, a coarser mesh of k-points may change the gradient by up to a quarter, or by 0.04 × 10²¹ V/m² where it is small.", "We haven't compared a gradient at Pt1 and Pt2 with measurement, so the known error doesn't cover it.", "The remaining notes are on the crystal's structure and ground state.", "The magnetic order is undecided, since the lowest states are too close to rank with confidence."]}, "run_times": {"this_property": ["r²SCAN single point with electric field gradients (10 atoms, 1,620 k-points, spin-polarised): 3.0 min on 16 vCPUs (Intel Xeon).", "r²SCAN single point with electric field gradients on a coarser k-mesh as a check (10 atoms, 768 k-points, spin-polarised): 3.0 min on 4 vCPUs (Intel Xeon).", "r²SCAN single point (10 atoms, 512 k-points, spin-polarised): 78 s on 16 vCPUs (AMD EPYC).", "Together these used 80 vCPU-minutes."]}}